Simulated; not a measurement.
{"formula": "Na2CaGeCl6", "space_group": "R3", "property": "electric field gradients and quadrupole couplings", "method": {"name": "r²SCAN+rVV10", "program": "dft", "known_error": "In our tests on 74 crystals, 83 quadrupole couplings of various elements lay typically 10% from the measured ones, and within 25% four times in five, though small ones can be far off."}, "notes": ["The gradients are for atoms at rest. Vzz is the tensor's principal value of largest size. A coupling is the size of eQVzz/h, for the isotope's tabulated quadrupole moment Q (Stone, IAEA, INDC(NDS)-0833, 2021). A site's number counts its element's sites in the structure's order.", "The remaining notes are on the crystal's structure and ground state.", "The gap of a halide in r²SCAN+rVV10 is typically 25 to 35% too narrow, by our tests."], "values": {"sites": {"Na1": {"Vzz_1e21_V_per_m2": 0.29, "asymmetry": 0.0, "isotope": "23Na", "quadrupole_coupling_size_MHz": 0.719, "highest_NQR_line_MHz": 0.359}, "Na2": {"Vzz_1e21_V_per_m2": 0.2, "asymmetry": 0.0, "isotope": "23Na", "quadrupole_coupling_size_MHz": 0.505, "highest_NQR_line_MHz": 0.253}, "Ca": {"Vzz_1e21_V_per_m2": 0.24, "asymmetry": 0.0, "isotope": "43Ca", "quadrupole_coupling_size_MHz": 0.24, "highest_NQR_line_MHz": 0.051}, "Ge": {"Vzz_1e21_V_per_m2": 0.09, "asymmetry": 0.0, "isotope": "73Ge", "quadrupole_coupling_size_MHz": 0.425, "highest_NQR_line_MHz": 0.071}, "Cl1": {"Vzz_1e21_V_per_m2": 7.15, "asymmetry": 0.33, "Vzz_axis": "towards a neighbouring Ge", "isotope": "35Cl", "quadrupole_coupling_size_MHz": 14.1, "highest_NQR_line_MHz": 7.18}, "Cl2": {"Vzz_1e21_V_per_m2": 6.49, "asymmetry": 0.37, "Vzz_axis": "towards a neighbouring Ge", "isotope": "35Cl", "quadrupole_coupling_size_MHz": 12.8, "highest_NQR_line_MHz": 6.55}}}, "structure": {"cell": {"a": 6.878, "c": 18.422}, "sites": [["Na", "3a", 0, 0, 0], ["Na", "3a", 0, 0, 0.4989], ["Ca", "3a", 0, 0, 0.1985], ["Ge", "3a", 0, 0, 0.6968], ["Cl", "9b", 0.0335, 0.3502, 0.7693], ["Cl", "9b", 0.0365, 0.6776, 0.2709]], "relaxed_in": "r²SCAN+rVV10", "starting_structure": "a calculated one from the Alexandria database"}, "ground_state": {"method": "r²SCAN+rVV10", "program": "dft", "energy_above_hull_meV_per_atom": 40, "magnetic_order": "none"}, "notes_on_the_results": {"notes": ["By Löwdin's projections, Cl1's p orbital along the axis of Vzz holds 1.75 electrons, and the two across it 1.91 each on average; Cl2's p orbital along the axis of Vzz holds 1.75 electrons, and the two across it 1.91 each on average. These counts move charge from anions to cations, so they compare only between sites with like neighbours, and to about 0.03 electron. In our tests an imbalance of under 0.2 electron followed the gradient poorly."]}, "run_times": {"this_property": ["r²SCAN+rVV10 single point with electric field gradients (10 atoms, 196 k-points): 50 s on 4 vCPUs (Intel Xeon).", "r²SCAN+rVV10 single point (10 atoms, 196 k-points): 40 s on 4 vCPUs (Intel Xeon).", "Together these used 6.0 vCPU-minutes."]}}